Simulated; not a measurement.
{"fragment": "Br", "formula": "Br", "face": "Al₃Sc(111)", "about": "Part of a network of reactions for the thermal atomic layer deposition of Al3Sc on itself. The slab was cut from the crystal at rev-vdW-DF2's lattice (a = 4.094 Å), and is 7.3 Å thick, with its lowest 50% of atoms held and Al and Sc outermost. In rev-vdW-DF2 it had the lowest surface energy of 9 endings of 5 low-index faces that aren't polar, each in its smallest cell, at chemical potentials midway between those of the film's equilibria with its two neighbouring solids. In rev-vdW-DF2's tests of this slab with Cl, CO and an adatom, a finer k-mesh than the energies' moved an energy of adsorption by up to 0.03 eV (2.3%), a wider cell (where the site was the same) by 0.04 eV (2.8%), and more held layers by 0.11 eV (7.6%), where the percentages are of those energies' mean size.", "method": "Plane-wave PAW DFT. rev-vdW-DF2 made the structures and vibrations, from starts that learned potentials proposed, and r²SCAN+rVV10, optB88-vdW and RPBE are single points on those structures. optB88-vdW is close kin to rev-vdW-DF2, so their agreement shows little, and RPBE has no dispersion, so it binds large fragments too weakly. A star marks what is adsorbed. Each fragment is alone in its cell on a clean face, where a film that grows is crowded and rough. Energies are electronic, with no zero-point energy unless they say so. The slab is Al48Sc16, with its lowest 32 atoms held, in a cell of 1.16 nm² by 22.5 Å, with a dipole correction. Its k-mesh is 2×2 shifted for structures and 3×3 shifted for energies, which are extrapolated from a Gaussian smearing of 0.2 eV. Each energy had a search for lower electronic states. rev-vdW-DF2's also tested for a magnet, and the other methods have spin only where it found one. Free molecules and solids were relaxed in rev-vdW-DF2 too, in cells and meshes of their own, and each method has one cutoff for them and the slab. Atoms count as bonded within 1.22 times the sum of their covalent radii plus 0.1 Å, and hollows of different stacking aren't told apart. Wavenumbers are with the slab held still, so by the reduced mass the stretch of a bond to one of its atoms is too low, by up to about half where that atom is much the lighter.", "search": "The learned potential PET-MAD relaxed 32 starts, which were made by docking it at random sites. Another learned potential relaxed 48 more starts. DFT relaxed 3 of the proposed structures.", "known_errors": ["Against 9 binding energies of H, O and small molecules on Ru, Rh and Ir, derived from measurements, the mean absolute error was 0.33 eV (29% of the mean size) in rev-vdW-DF2, 0.49 (43%) in r²SCAN+rVV10, 0.33 (29%) in optB88-vdW and 0.29 (25%) in RPBE. In rev-vdW-DF2, all of them were too strong. RPBE's error is mostly that of NH₃ and two alkanes, which it binds too weakly or not at all. In rev-vdW-DF2, 7 differences between them of over 0.2 eV (0.61 on average) were 25% off, and 100% had the right sign. So rev-vdW-DF2 missed our pass mark (0.2 eV and 25%, with differences under 50% off and 85% right in sign). Trends between faces are barely tested. No measured case had a halogen, a precursor or a large ligand, or was on Mo or a compound.", "A random 75 early fragments were searched again, about three times as hard and from another seed. In rev-vdW-DF2 that found a state over 0.1 eV lower (3% of a mean formation energy) in 6 of them, by at most 0.8 eV. The larger ones among them had had about 50 to 65 starts on PET-MAD, where later ones have 112."], "adsorption_energy_eV": {"reaction": "Br(g) → Br*", "unpaired_electrons_in_the_gas": 1, "rev-vdW-DF2": -3.55, "r²SCAN+rVV10": -3.62, "optB88-vdW": -3.55, "RPBE": -3.03, "range": "0.59 eV, 17% of their mean size (0.07 eV without RPBE)", "signs": "agree"}, "formation_energy_eV": {"reaction": "HBr(g) → Br* + 0.5 H2(g)", "rev-vdW-DF2": -1.87, "r²SCAN+rVV10": -1.93, "optB88-vdW": -1.93, "RPBE": -1.44, "range": "0.49 eV, 27% of their mean size (0.06 eV without RPBE)", "signs": "agree"}, "desorption": {"about": "Whole, by detailed balance with an ideal gas, assuming that every collision sticks with no barrier, on 15 sites a nm². It may react sooner. The adsorbate's atoms vibrate harmonically on a rigid slab, with imaginary modes and those under 50 cm⁻¹ raised to that, which understates the entropy of what is loosely bound.", "°C": [200, 300, 400], "rev-vdW-DF2_zero_point_change_on_adsorbing_eV": 0.02, "free_energy_of_adsorption_at_10_Pa_eV": {"rev-vdW-DF2": [-2.58, -2.38, -2.18], "r²SCAN+rVV10": [-2.65, -2.45, -2.25], "optB88-vdW": [-2.58, -2.38, -2.18], "RPBE": [-2.06, -1.86, -1.66]}, "log10_rate_constant_per_s": {"rev-vdW-DF2": [-23.6, -17.0, -12.5], "r²SCAN+rVV10": [-24.3, -17.6, -13.0], "optB88-vdW": [-23.6, -17.0, -12.5], "RPBE": [-18.0, -12.4, -8.6], "range": [6.3, 5.2, 4.4], "range_without_RPBE": [0.7, 0.6, 0.5]}}, "in_rev-vdW-DF2": {"bonded": "Br to 2 Al and 1 Sc", "bonds_to_the_slab_Å": {"Br1–Sc(s)": [2.66], "Br1–Al(s)": [2.8, 2.84]}, "bader_charge_e": -0.73, "work_function_eV": {"clean": 4.43, "with_it": 4.5}, "d_band_centre_of_the_bonded_atoms_when_clean_eV": 1.95, "largest_move_of_a_slab_atom_Å": 0.13, "wavenumbers_cm-1": "29 62 139", "poses_and_their_eV_above_it_on_the_structures_mesh": [["Br to 2 Al and 1 Sc", 0.0], ["Br to 1 Sc", 0.17]], "structure_Å": "Br1 0.00 0.00 2.05; Sc(s) 1.36 -0.82 -0.08; Al(s) -1.62 -0.91 -0.10; Al(s) -0.05 1.81 -0.09"}, "run_times": ["a search for a fragment's poses with the learned potential PET-MAD (65 atoms): 57 s on 16 vCPUs (AMD EPYC).", "relaxations with a learned potential, and not DFT (65 atoms): 3 s on one shared H100.", "rev-vdW-DF2 relaxation of a slab, 4 runs (64 to 65 atoms): 17 to 75 s each on 16 vCPUs (AMD EPYC).", "rev-vdW-DF2 single point on a slab, with a search for lower electronic states, 3 runs (64 to 65 atoms): 12 to 169 s each on 16 vCPUs (AMD EPYC).", "r²SCAN+rVV10 single point on a slab, with a search for lower electronic states, 2 runs (64 to 65 atoms): 69 to 79 s each on 16 vCPUs (AMD EPYC).", "optB88-vdW single point on a slab, with a search for lower electronic states, 2 runs (64 to 65 atoms): 29 to 32 s each on 16 vCPUs (AMD EPYC).", "RPBE single point on a slab, with a search for lower electronic states, 2 runs (64 to 65 atoms): 25 to 29 s each on 16 vCPUs (AMD EPYC).", "rev-vdW-DF2 force constants of an adsorbate by finite differences in the DFT code (65 atoms): 70 s on 16 vCPUs (AMD EPYC)."]}